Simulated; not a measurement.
{"formula": "Cd3BeTe4", "space_group": "I-42m", "property": "point defect", "of": {"defect": "interstitial Te"}, "method": {"name": "HSE06 supercell at one k-point, with the atoms held where r²SCAN+rVV10 left them after a search in PBEsol, and corrected for its size", "program": "VASP 6.6.1, with our DFT code for the band gap and the permittivities, and pydefect 0.10.1 for the correction"}, "notes": ["Charges from +2 to −2 were calculated, in a supercell of 48 atoms whose images lie 11.8 Å apart. There, at one mean-value k-point, away from Γ, VASP relaxed 16 defect structures with PBEsol, and then, with r²SCAN+rVV10, the best at each charge that the defect held. A relaxation stops, often at its first step in the second functional, once it is predicted to gain under 4 meV more in the first or 8 meV in the second, and that gain is counted. One that runs out of steps may have up to 50 meV left. The size correction (after Kumagai and Oba) uses a static permittivity of 10.1 to 10.4 by axis.", "Each charge's spin was chosen at a k-point that splits degenerate levels, and in PBEsol unless another came close there, so a higher one may be the true one. Only its likeliest places were calculated, so a lower one may have been missed. Only the nearest neighbours are listed, so longer bonds may be left out.", "The remaining notes are on the crystal's structure and ground state.", "The gap in r²SCAN+rVV10 is typically 20 to 30% too narrow, by our tests.", "With spin–orbit coupling a gap in r²SCAN+rVV10 is usually too narrow, so it needn't be nearer the real one than the gap without."], "values": {"host_band_gap_eV": 2.07, "stable_charges": [1, 0], "transition_levels": [{"charges": "+1/0", "above_valence_band_eV": 0.31, "below_conduction_band_eV": 1.76}]}, "structure": {"cell": {"a": 6.305, "c": 12.496}, "sites": [["Cd", "2a", 0, 0, 0], ["Cd", "4d", 0, 0.5, 0.25], ["Be", "2b", 0, 0, 0.5], ["Te", "8i", 0.2248, 0.2248, 0.3857]], "relaxed_in": "r²SCAN+rVV10", "starting_structure": "a calculated one from the Alexandria database"}, "ground_state": {"method": "r²SCAN+rVV10", "program": "our DFT code", "energy_above_hull_meV_per_atom": 15, "magnetic_order": "none"}, "notes_on_the_results": {"notes": ["VASP then ran HSE06 on six of the defect's structures and on the perfect cell, with the atoms held. Those are the states that were stable in r²SCAN or might become so, and the hybrid hasn't tested any other charge. The valence-band top is the perfect cell's highest level, moved by r²SCAN's step from its k-point to the true top, and the gap of 2.1 eV is HSE06's by our DFT code. These values leave out spin–orbit coupling, which narrows the ground state's gap by 0.27 eV.", "As the Fermi level rises through the gap, the defect's charge goes from +1 to 0. (+1/0) lies 0.31 eV above the valence-band top and 1.76 eV below the conduction-band bottom. No negative state was found to be stable in the gap (though the crossing (0/−2) lies only 0.22 eV inside the conduction band).", "Counting from the valence-band top, the study from r²SCAN+rVV10's energies, in the same gap, has (+1/0) at 0.32 eV.", "At a charge of 0, it has 3 Cd at 2.73 to 3.01 Å and 1 Te at 2.79 Å, and one Te atom has moved 1.3 Å away from it. At a charge of +1, with one unpaired electron and 69% of the atoms' spin on two Te, it has 1 Te at 2.73 Å and 3 Cd at 2.79 to 3.11 Å, and one Te atom has moved 1.2 Å away from it."], "on_the_method": {"known_error": "This sort of defect wasn't checked systematically, but donors' levels deeper than 0.1 eV were 0.3 eV from measured ones on average, and anion vacancies' 0.5 eV."}}, "run_times": {"this_property": ["Our DFT code, r²SCAN single point, 2 runs (8 atoms): 8 s (36 k-points) and 11 s (147 k-points) on 4 vCPUs (AMD EPYC).", "Our DFT code, r²SCAN single point with band energies, 2 runs (8 atoms, 36 k-points): 7 s (bands at 3 k-points) and 16 s (bands at 39 k-points) on 4 vCPUs (AMD EPYC).", "Our DFT code, HSE06 single point with band energies (8 atoms, 75 k-points, bands at 2 k-points): 69 s on 16 vCPUs (AMD EPYC).", "Our DFT code, r²SCAN single point with band energies (8 atoms, 75 k-points, bands at 4 k-points): 9 s on 4 vCPUs (AMD EPYC).", "Our DFT code, r²SCAN DFPT Γ-point phonons, permittivity and Born charges with their ground state (8 atoms, 75 k-points, 6×6×6 k-mesh for the density and further k-points of its own for the field's response): 51 s on 16 vCPUs (AMD EPYC).", "pydefect, finite-size charge corrections, 28 runs: 2 to 3 s each on 4 vCPUs, summing to 62 s.", "Its runs, timed or not, include those on the perfect crystal, and the semilocal search for the defect's structures."]}}